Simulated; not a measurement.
{"formula": "TlNdS2", "space_group": "R-3m", "property": "point defect", "of": {"defect": "interstitial Nd"}, "method": {"name": "r²SCAN+rVV10 supercell at one k-point, searched from several starting structures in PBEsol, corrected for its size, and set against HSE06's band edges, with the 4f electrons of Nd held in the core, as many as Nd³⁺ has", "program": "VASP 6.6.1, with our DFT code for the band edges and the permittivity, and pydefect 0.10.1 for the correction", "known_error": "This sort of defect wasn't checked systematically, but donors' levels deeper than 0.1 eV were 0.4 eV from measured ones on average, and anion vacancies' 0.6 eV; any level at which the 4f shell of Nd gains or loses an electron is missing, and so is any charge that needs one; formation energies were 0.5 eV off for Schottky and Frenkel pairs, nearly all in halides, and a like calculation of neutral oxygen vacancies was 0.8 eV off."}, "notes": ["Charges from +3 to −3 were calculated, in a supercell of 48 atoms whose images lie 11.4 Å apart. There, at one mean-value k-point, away from Γ, VASP relaxed 21 defect structures with PBEsol, and then, with r²SCAN+rVV10, the best at each charge that the defect held. A relaxation stops, often at its first step in the second functional, once it is predicted to gain under 4 meV more in the first or 8 meV in the second, and that gain is counted. One that runs out of steps may have up to 50 meV left. The size correction (after Kumagai and Oba) uses a static permittivity of 20 to 27 by axis.", "The remaining notes are on the crystal's structure and ground state.", "Nd is calculated as trivalent, with its 4f electrons held in the core, so their moment and levels are left out. Its PAW file is pslibrary's, regenerated with an added f projector that was set by agreement with VASP.", "The gap in r²SCAN+rVV10 is typically 20 to 30% too narrow, by our tests.", "The ground state's values with spin–orbit coupling are our DFT code's without it, plus the changes that VASP finds in r²SCAN, since our DFT code can't add it with our PAW files that hold 4f electrons in the core."], "caution": "Some of these results are doubtful; see the notes after them.", "values": {"host_band_gap_eV": 2.16, "stable_charges": null, "transition_levels": [{"charges": "+3/+2", "above_valence_band_eV": 1.06, "below_conduction_band_eV": 1.1}, {"charges": "+2/+1", "above_valence_band_eV": null, "below_conduction_band_eV": null}, {"charges": "+1/0", "above_valence_band_eV": null, "below_conduction_band_eV": null}, {"charges": "0/-1", "above_valence_band_eV": null, "below_conduction_band_eV": null}, {"charges": "-1/-2", "above_valence_band_eV": null, "below_conduction_band_eV": null}], "formation_energy_with_fermi_level_at_valence_band_top_eV": {"+3": 0.69, "+2": 1.75, "+1": null, "0": null, "-1": null, "-2": null}, "formation_energy_with_fermi_level_in_mid_gap_eV": 3.9, "growth_for_these_energies": {"favours_the_defect": "most", "chemical_potentials_from_elements_at_0_K_eV": {"Nd": -4.01}, "in_equilibrium_with": ["elemental Tl", "solid Nd₂S₃ from the Materials Project"]}, "opposite_growth": {"chemical_potentials_from_elements_at_0_K_eV": {"Nd": -5.76}, "in_equilibrium_with": ["solid Nd₁₀S₁₉ from the Materials Project", "solid Tl₂S from the Materials Project"], "adds_to_formation_energy_eV": 1.75}, "unpaired_electrons_outside_4f_shells": {"+3": 0, "+2": 1, "+1": null, "0": 1, "-1": 0, "-2": 1}, "capture_of_a_carrier": {"charge_before": 3, "captures": "electron", "zero_phonon_line_eV": 1.1, "relaxation_energy_eV": 0.24, "mean_phonon_energy_meV": null, "huang_rhys_factor": null, "classical_barrier_to_nonradiative_capture_eV": null, "emission_peak_if_radiative_eV": 0.86, "emission_width_at_300_K_eV": 0.26}}, "structure": {"cell": {"a": 4.145, "c": 22.288}, "sites": [["Tl", "3a", 0, 0, 0], ["Nd", "3b", 0, 0, 0.5], ["S", "6c", 0, 0, 0.2358]], "relaxed_in": "r²SCAN+rVV10", "starting_structure": "a calculated one from the Materials Project"}, "ground_state": {"method": "r²SCAN+rVV10", "program": "our DFT code", "energy_above_hull_meV_per_atom": 0, "magnetic_order_without_4f_moments": "none"}, "notes_on_the_results": {"notes": ["Aligned by the mean electrostatic potential, HSE06's valence-band top lies 0.19 eV below r²SCAN+rVV10's, and its conduction-band bottom 0.20 eV above r²SCAN+rVV10's, whose gap is 1.76 eV with the supercell's settings. These values leave out spin–orbit coupling, which hardly changes the ground state's gap. The 4f electrons of Nd are held in the core, so any band edge, level or trapping that they would bring is left out. Unless it is said below, a deep level stays put while those edges move, so its depth changes by that edge's shift.", "At a charge of −2 the electron has a wide orbital made of the band's own states, so that electron's energy is counted from the conduction-band bottom, and moves with it from r²SCAN to HSE06. It isn't clear whether one of its orbitals shifts with a band edge from r²SCAN to HSE06, which leaves its level (+2/+1) unsettled.", "At a charge of +3, it has 4 S at 2.75 Å and 3 Tl at 3.19 Å, and 3 Tl atoms have moved 0.7 Å away from it. At a charge of +2, with one unpaired electron and 36% of the atoms' spin on two Nd, it has 4 S at 2.74 to 2.81 Å and 3 Tl at 3.21 Å, and 3 Tl atoms have moved 0.7 to 0.8 Å away from it. At a charge of +1, it has 4 S at 2.69 to 2.86 Å and 3 Tl at 3.23 Å, and 3 Tl atoms have moved 0.7 to 0.9 Å away from it. At a charge of 0, with one unpaired electron and 58% of the atoms' spin on one Nd and three Tl, it has 4 S at 2.71 to 2.89 Å and 3 Tl at 3.23 to 3.28 Å, and 3 Tl atoms have moved 0.7 to 0.9 Å away from it. At a charge of −2, with one unpaired electron and 45% of the atoms' spin on two Nd and one Tl, it has 4 S at 2.73 to 2.95 Å and 2 Tl at 3.27 to 3.33 Å, and 3 Tl atoms have moved 0.8 to 1.0 Å away from it.", "From its element at 0 K, whatever else that would form, it costs 4.01 eV less.", "At a charge of +3 the defect can capture an electron from the conduction-band bottom, which frees 1.10 eV. The atoms then move, by 2.3 amu^½ Å in mass-weighted distance, and give 0.24 eV to phonons, so the emission peaks at 0.86 eV. Of that relaxation, 0.17 eV is the correction for the cell's size, mostly for the ions' polarisation beyond it. The motion and its forces are only those within the cell. They relax too little within the cell for the phonons' energy to be told from noise, but by a classical estimate the band is 0.26 eV wide at half its height at 300 K. As it came, that energy is 20 meV, for a Huang–Rhys factor of 12.0, which is only for information. The two states' parabolas cross 0.77 eV up, which is the classical barrier to capture without light. Any error in HSE06's gap passes into these energies. This isn't the light of a transition within Nd's own d or f shells, which wasn't calculated. With so little relaxation the barrier can't be told from noise either. In our tests in GaN, this method's emission peaks were 0.15 to 0.9 eV too low.", "The spin isn't settled, since with two unpaired electrons the charge of +1 lies only about 0.09 eV higher than with none.", "The closed shell at a charge of −1 came out unstable beside a stable open one, from whose structure it wasn't started. So a lower form or spin of it may have been missed, and its energy and levels aren't settled.", "These numbers aren't settled, and are only for information. The charges that came out stable are +3, +2, +1, 0 and −2. With the Fermi level at the valence-band top, the formation energy came out at 2.97 eV at a charge of +1, 4.47 eV at 0, 6.59 eV at −1, 8.48 eV at −2 and 11.75 eV at −3. Counted from the valence-band top, the runs put the level (+2/+1) at 1.23 eV, the level (+1/0) at 1.50 eV and the level (0/−2) at 2.01 eV.", "Its structure at a charge of −1 isn't described here, and may differ by bonds that are broken or made. Each charge's spin was chosen at a k-point that splits degenerate levels, and in PBEsol unless another came close there, so a higher one may be the true one. Only its likeliest places were calculated, so a lower one may have been missed. Only the nearest neighbours are listed, so longer bonds may be left out."]}, "run_times": {"this_property": ["Our DFT code, r²SCAN single point, 2 runs (4 atoms): 5 s (100 k-points) and 6 s (392 k-points) on 4 vCPUs (AMD EPYC).", "Our DFT code, r²SCAN single point with band energies, 3 runs (4 atoms): from 6 s (100 k-points, bands at 42 k-points) to 8 s (100 k-points, bands at 68 k-points) on 4 vCPUs (AMD EPYC), summing to 20 s.", "Our DFT code, HSE06 single point with band energies, 2 runs (4 atoms, 100 k-points): 2.1 min (bands at 1 k-point) and 2.5 min (bands at 3 k-points) on 16 vCPUs (AMD EPYC).", "Our DFT code, r²SCAN DFPT Γ-point phonons, permittivity and Born charges with their ground state (4 atoms, 196 k-points, 256-point k-mesh for the field's response in a reduced basis, 1,920-point k-mesh for the sum of the electric susceptibility): 4.1 min on 4 vCPUs (AMD EPYC).", "pydefect, finite-size charge corrections, 28 runs: 2 s each on 4 vCPUs (AMD EPYC), summing to 56 s.", "Its runs, timed or not, include those on the perfect crystal, and any on an element, but not those behind its hull of competing phases."]}}